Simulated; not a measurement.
{"material": "amorphous Sb₂₇Se₇₃", "family": "infrared chalcogenide glasses", "design": {"base": "Se", "second": "Sb", "second_percent": 27, "third": null, "third_percent": 0, "fourth": null, "fourth_percent": 0}, "nominal_atomic_percent": {"Sb": 27.0, "Se": 73.0}, "method": "A learned potential (a NEP) made 4 melts of about 100 atoms at 1400 K. The DFT code then cooled them on r²SCAN+rVV10's own forces, from 1200 to 300 K at 14 K/ps under 0.3 GPa, at Γ, with large-core PAW datasets, a cutoff of 300 eV, a smearing of 0.15 eV, steps of 10 fs and a loose convergence of the electrons. It then relaxed the atoms and the volume at 0 K, with its usual datasets. The load was chosen to bring six trial glasses near their measured densities when a learned potential cooled them. So fast a quench leaves more disorder than a real glass has, and the composition may really crystallise or unmix. The DFT code calculated the cells in r²SCAN+rVV10 at Γ, without spin. A cell counts as relaxed if no force is over 0.15 eV/Å. A learned potential proposes how the ions follow a strain or a field, and directions in which it slides are pinned. That can leave one cell's modulus a fifth too high. The moduli are Voigt's averages, an upper bound. Neighbours are counted within 0.4 Å of the sum of their covalent radii but not across four-membered rings, and their means are over the atoms. The mean bond length averages each kind of bond's median. The formation energy is from the elements' crystals, in the same build and at the same cutoff but on their own k-meshes, with no correction. The electrons' responses are plain r²SCAN's. ε∞ and the Born charges are by perturbation theory, on a shifted 2×2×2 mesh. The spectrum is the DFT code's, of independent electrons on a 2×2×2 mesh, with the empty bands raised by HSE06's shift. Tauc's line is fitted where α is 100,000 to 400,000 per cm. The index is at 1550 nm, from that spectrum alone. The index leaves out the defects' absorption, below the Tauc gap or under 0.25 eV in r²SCAN. From that cut up to the foot of the range of Tauc's fit, or to 0.2 eV above the cut if that is higher, ε₂ is capped by a curve of Tauc's form, (1 − cut/E)², which is scaled to meet the spectrum there, so that ε₂ falls to zero with no step. That shape is a choice. The index's standard error holds the cut and the cap still. A nearly gapless cell's index can be a fifth from the others'. In plain r²SCAN the mean gap of the cells is 1.13 eV at Γ, but 0.99 eV on the spectrum's mesh, so a gap at Γ can overstate a cell's band gap.", "check_against_measurements": "None of these values has been checked against measurements.", "density_g_per_cm3": {"mean": 4.85, "standard_error": 0.023, "cells": 4}, "youngs_modulus_gpa": null, "refractive_index": {"mean": 2.98, "standard_error": 0.03, "cells": 4}, "static_dielectric_constant": {"mean": 15.803, "standard_error": 0.909, "cells": 4}, "tauc_gap_ev": {"mean": 1.442, "standard_error": 0.047, "cells": 4}, "mean_coordination": {"mean": 2.3, "standard_error": 0.013, "cells": 4}, "mean_bond_length_angstrom": {"mean": 2.552, "standard_error": 0.002, "cells": 4}, "formation_energy_ev_per_atom": {"mean": -0.09, "standard_error": 0.003, "cells": 4}, "reuss_lower_bound_on_youngs_modulus_gpa": null, "neighbours": {"Sb": {"Se": {"number": 3.056, "median_distance_angstrom": 2.624}}, "Se": {"Sb": {"number": 1.13, "median_distance_angstrom": 2.624}, "Se": {"number": 0.89, "median_distance_angstrom": 2.369}}}, "spectrum": {"note": "Near and below the gap it includes the defect states that so fast a quench leaves. There one cell's transition can dominate, and so coarse a mesh can exaggerate it.", "photon_energy_ev": [0.4, 0.9, 1.4, 1.9, 2.4, 2.9, 3.4, 3.9, 4.4], "epsilon_2": [0.0, 0.0, 0.045, 2.086, 5.701, 9.029, 11.0, 11.475, 10.881]}, "each_cells_hse06_gap_between_levels_at_gamma_ev": [1.556, 1.66, 1.515, 1.651], "hse06_shift_of_the_spectrum_ev": 0.468, "each_cells_refractive_index": [2.935, 2.924, 3.048, 3.01], "notes_on_the_results": {"why_null": "Values of youngs_modulus_gpa and reuss_lower_bound_on_youngs_modulus_gpa that aren't known to be sound are left out.", "remarks": ["HSE06's highest filled and lowest empty levels at Γ may be a defect's.", "HSE06's shift is how much further apart it puts the six levels on each side of the gap, on average, than r²SCAN does.", "Tauc's line is fitted to the cells' mean r²SCAN spectrum of independent electrons, raised by HSE06's shift, where α is 100,000 to 400,000 cm⁻¹.", "The cells that have a spectrum have a mean density of 4.850 g/cm³.", "The index depends on the place and the shape of its cut. With a linear ramp from 0.2 eV below the cut to 0.2 eV above it, in place of the cap, it would be 2.981."]}, "run_times": ["melt and quench on a learned NEP in LAMMPS, and an anneal on PET-MAD-S 1.6, of which only 4 hot melts are used here, 6 runs (97 to 103 atoms): 683 to 880 s each on 4 vCPUs (Intel Xeon).", "r²SCAN+rVV10 dynamics in the DFT code, for one of a quench's four stages, 16 runs (97 to 103 atoms): 2,332 to 11,401 s each on 16 vCPUs (AMD EPYC, Intel Xeon).", "r²SCAN+rVV10 relaxation, 4 runs (97 to 103 atoms): 112 to 478 s each on 8 vCPUs (AMD EPYC, Intel Xeon).", "r²SCAN+rVV10 elastic constants in the DFT code, with the ions' moves proposed by the learned potential PET-MAD-S 1.6, 4 runs (97 to 103 atoms): 311 to 478 s each on 16 vCPUs (Intel Xeon).", "r²SCAN optical spectrum and HSE06 levels in the DFT code, 4 runs (97 to 103 atoms): 157 to 425 s each on 16 vCPUs (AMD EPYC, Intel Xeon).", "r²SCAN response to a field in the DFT code, 4 runs (97 to 103 atoms): 343 to 728 s each on 16 vCPUs (AMD EPYC, Intel Xeon).", "r²SCAN+rVV10 force constants in the DFT code, along moves proposed by the learned potential PET-MAD-S 1.6, 4 runs (97 to 103 atoms): 193 to 362 s each on 16 vCPUs (AMD EPYC, Intel Xeon)."]}